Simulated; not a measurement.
{"formula": "K2Na4Co2O5", "space_group": "P4_2/mnm", "property": "phonon spectrum", "method": {"name": "harmonic phonons by finite displacements in r²SCAN+U", "program": "Our DFT code for the forces and phonopy 4.13 for the interpolation, with our own scripts for the force constants and sums", "known_error": "In our tests of r²SCAN, 11 of 136 crystals with a measured structure had an imaginary mode, and in 7 crystals whose lowest mode was at 20i to 73i cm⁻¹, VASP's lay within 9 cm⁻¹ of it."}, "notes": ["The force constants are from frozen waves at 8 distinct wavevectors, on a superlattice that is at least 12 Å across.", "Its magnetic state has less symmetry than its space group, as has any distortion that comes with it, which can split modes, and where it makes two kinds of one named point, the softer is listed.", "The LO–TO splitting is from Born charges and ε∞ found by perturbation theory in our DFT code with PBEsol+U, on the crystal as relaxed in PBEsol+U, with a U of 3.32 eV on Co, so the longitudinal modes and the highest frequency are less sure than the rest.", "The optical frequencies at Γ are without the shift of the longitudinal modes.", "The zone's boundary is listed only where a wave doubles the cell.", "The dispersion's lines are in the reciprocal axes of the conventional cell, and run from Γ up to the wave that doubles the primitive cell. A point with * is interpolated, which is least sure for the lowest branches, and can make a real mode imaginary. At ζ = 0 the longitudinal modes have their shift for that direction. The moments make some equivalent directions unlike. Each line is only one of those, and its indices don't say which.", "A negative frequency is an imaginary one.", "The remaining notes are on the crystal's structure and ground state.", "In our tests on oxides, the gap in r²SCAN with a U missed measured ones by 0.5 eV on average, and was about as often too wide as too narrow.", "r²SCAN+U can choose the wrong magnetic order, or give one to a crystal that really has none."], "caution": "Some of these results are doubtful; see the notes after them.", "values": {"has_imaginary_modes": true, "most_imaginary_frequency_cm-1": -36, "most_imaginary_at": "X", "highest_frequency_cm-1": 717, "optical_frequencies_at_gamma_cm-1": [-34, -34, -25, 41, 42, 64, 72, 72, 84, 88, 88, 91, 98, 106, 106, 114, 114, 115, 115, 120, 131, 133, 146, 149, 150, 150, 168, 176, 181, 181, 184, 191, 191, 192, 194, 197, 197, 203, 209, 213, 213, 216, 216, 220, 226, 226, 235, 236, 236, 241, 249, 258, 260, 262, 262, 274, 283, 293, 293, 300, 300, 307, 308, 336, 362, 585, 585, 628, 634, 634, 638, 670, 688, 688, 698], "highest_longitudinal_frequency_at_gamma_cm-1": 715, "frequencies_at_zone_boundary_cm-1": {"X": [-36, -36, 32, 32, 51, 51, 71, 71, 84, 84, 91, 91, 103, 103, 113, 113, 119, 119, 125, 125, 128, 128, 130, 130, 141, 141, 148, 148, 157, 157, 161, 161, 173, 173, 182, 182, 187, 187, 191, 191, 198, 198, 199, 199, 216, 216, 223, 223, 227, 227, 246, 246, 257, 257, 259, 259, 264, 264, 282, 282, 296, 296, 298, 298, 316, 316, 345, 345, 606, 606, 629, 629, 636, 636, 665, 665, 695, 695], "M": [-25, -25, -22, -22, 52, 52, 78, 78, 84, 84, 104, 104, 105, 105, 107, 107, 128, 128, 135, 135, 135, 135, 139, 139, 144, 144, 150, 150, 163, 163, 167, 167, 178, 178, 182, 182, 189, 189, 191, 191, 194, 194, 201, 201, 213, 213, 214, 214, 224, 224, 235, 235, 251, 251, 253, 253, 254, 254, 291, 291, 300, 300, 304, 304, 310, 310, 343, 343, 589, 589, 635, 635, 640, 640, 652, 652, 697, 697], "Z": [12, 12, 38, 38, 42, 42, 55, 55, 61, 61, 71, 71, 81, 81, 91, 91, 105, 105, 114, 114, 119, 119, 129, 129, 130, 130, 159, 159, 166, 166, 169, 169, 185, 185, 191, 191, 198, 198, 200, 200, 202, 202, 203, 203, 215, 215, 221, 221, 224, 224, 236, 236, 262, 262, 265, 265, 273, 273, 280, 280, 291, 291, 302, 302, 303, 303, 370, 370, 585, 585, 635, 635, 650, 650, 688, 688, 716, 716], "A": [17, 17, 25, 25, 47, 47, 79, 79, 88, 88, 99, 99, 106, 106, 108, 108, 117, 117, 134, 134, 140, 140, 146, 146, 148, 148, 149, 149, 167, 167, 168, 168, 169, 169, 182, 182, 183, 183, 187, 187, 197, 197, 199, 199, 213, 213, 225, 225, 225, 225, 235, 235, 250, 250, 250, 250, 253, 253, 288, 288, 298, 298, 299, 299, 312, 312, 348, 348, 589, 589, 630, 630, 640, 640, 658, 658, 697, 697], "R": [22, 22, 43, 43, 58, 58, 63, 63, 72, 72, 96, 96, 97, 97, 119, 119, 120, 120, 123, 123, 128, 128, 133, 133, 139, 139, 147, 147, 151, 151, 164, 164, 177, 177, 183, 183, 186, 186, 190, 190, 198, 198, 210, 210, 215, 215, 217, 217, 226, 226, 227, 227, 261, 261, 263, 263, 275, 275, 277, 277, 296, 296, 301, 301, 306, 306, 352, 352, 596, 596, 634, 634, 645, 645, 665, 665, 695, 695]}, "dispersion_cm-1": {"(ζ, 0, 0)": {"ζ = 0": [-34, -34, -25, 0, 0, 0, 41, 42, 64, 72, 72, 83, 88, 88, 91, 98, 106, 112, 114, 115, 115, 120, 126, 131, 133, 146, 149, 150, 150, 168, 176, 181, 184, 191, 191, 192, 194, 196, 197, 201, 203, 209, 213, 213, 216, 219, 220, 226, 226, 235, 236, 241, 242, 249, 258, 260, 262, 274, 276, 283, 293, 300, 300, 307, 308, 318, 336, 362, 585, 613, 628, 634, 634, 638, 670, 688, 690, 698], "ζ = 1/4*": [-34, -34, -25, 23, 42, 58, 66, 66, 69, 77, 79, 86, 88, 92, 96, 104, 110, 111, 116, 124, 125, 126, 127, 128, 135, 147, 148, 150, 153, 160, 171, 173, 180, 182, 185, 186, 187, 194, 194, 196, 202, 206, 207, 209, 212, 222, 224, 225, 227, 237, 238, 239, 250, 253, 254, 261, 264, 269, 277, 278, 298, 299, 301, 303, 311, 317, 338, 357, 592, 612, 628, 632, 635, 643, 654, 688, 692, 694], "ζ = 11/24*": [-36, -36, 26, 38, 47, 56, 68, 73, 83, 84, 91, 92, 102, 103, 110, 114, 118, 119, 122, 123, 125, 128, 131, 137, 138, 143, 147, 147, 154, 158, 161, 162, 171, 175, 181, 182, 186, 189, 190, 192, 197, 199, 200, 200, 215, 218, 223, 223, 226, 228, 244, 247, 256, 258, 259, 259, 263, 266, 281, 282, 296, 297, 298, 298, 315, 316, 344, 347, 604, 607, 629, 630, 635, 638, 661, 669, 694, 695], "ζ = 1/2": [-36, -36, 32, 32, 51, 51, 71, 71, 84, 84, 91, 91, 103, 103, 113, 113, 119, 119, 125, 125, 128, 128, 130, 130, 141, 141, 148, 148, 157, 157, 161, 161, 173, 173, 182, 182, 187, 187, 191, 191, 198, 198, 199, 199, 216, 216, 223, 223, 227, 227, 246, 246, 257, 257, 259, 259, 264, 264, 282, 282, 296, 296, 298, 298, 316, 316, 345, 345, 606, 606, 629, 629, 636, 636, 665, 665, 695, 695]}, "(ζ, ζ, 0)": {"ζ = 0": [-34, -34, -25, 0, 0, 0, 41, 42, 64, 72, 72, 83, 88, 88, 91, 98, 106, 112, 114, 115, 115, 120, 126, 131, 133, 146, 149, 150, 150, 168, 176, 181, 184, 191, 191, 192, 194, 196, 197, 201, 203, 209, 213, 213, 216, 219, 220, 226, 226, 235, 236, 241, 242, 249, 258, 260, 262, 274, 276, 283, 293, 300, 300, 307, 308, 318, 336, 362, 585, 613, 628, 634, 634, 638, 670, 688, 690, 698], "ζ = 1/4*": [-33, -29, -28, 34, 50, 51, 66, 75, 81, 83, 88, 91, 97, 105, 106, 109, 113, 115, 117, 120, 125, 125, 130, 132, 144, 145, 150, 153, 155, 157, 161, 162, 177, 179, 185, 185, 190, 191, 196, 197, 201, 205, 205, 206, 209, 218, 225, 225, 227, 235, 235, 241, 241, 255, 257, 258, 263, 265, 278, 283, 295, 297, 302, 304, 308, 322, 338, 353, 588, 609, 629, 634, 637, 644, 646, 679, 694, 697], "ζ = 1/2": [-25, -25, -22, -22, 52, 52, 78, 78, 84, 84, 104, 104, 105, 105, 107, 107, 128, 128, 135, 135, 135, 135, 139, 139, 144, 144, 150, 150, 163, 163, 167, 167, 178, 178, 182, 182, 189, 189, 191, 191, 194, 194, 201, 201, 213, 213, 214, 214, 224, 224, 235, 235, 251, 251, 253, 253, 254, 254, 291, 291, 300, 300, 304, 304, 310, 310, 343, 343, 589, 589, 635, 635, 640, 640, 652, 652, 697, 697]}, "(0, 0, ζ)": {"ζ = 0": [-34, -34, 0, 0, 0, 41, 42, 64, 66, 72, 72, 83, 88, 88, 91, 98, 106, 106, 114, 114, 115, 115, 120, 131, 133, 146, 150, 150, 153, 168, 176, 181, 181, 184, 191, 191, 192, 194, 197, 197, 203, 209, 213, 213, 216, 216, 222, 226, 226, 235, 236, 236, 249, 258, 260, 262, 262, 269, 274, 283, 293, 293, 300, 300, 307, 308, 362, 368, 585, 585, 634, 634, 638, 670, 688, 688, 698, 715], "ζ = 1/4*": [-15, -14, 12, 12, 38, 40, 40, 63, 66, 68, 68, 84, 84, 86, 86, 96, 105, 105, 114, 114, 118, 118, 123, 131, 132, 139, 153, 153, 158, 175, 175, 176, 177, 187, 190, 191, 191, 194, 199, 199, 200, 207, 212, 215, 215, 217, 217, 221, 226, 226, 236, 236, 260, 262, 262, 262, 265, 272, 279, 280, 292, 292, 301, 301, 305, 306, 366, 369, 585, 585, 634, 634, 642, 662, 688, 688, 707, 716], "ζ = 1/2": [12, 12, 38, 38, 42, 42, 55, 55, 61, 61, 71, 71, 81, 81, 91, 91, 105, 105, 114, 114, 119, 119, 129, 129, 130, 130, 159, 159, 166, 166, 169, 169, 185, 185, 191, 191, 198, 198, 200, 200, 202, 202, 203, 203, 215, 215, 221, 221, 224, 224, 236, 236, 262, 262, 265, 265, 273, 273, 280, 280, 291, 291, 302, 302, 303, 303, 370, 370, 585, 585, 635, 635, 650, 650, 688, 688, 716, 716]}}, "density_of_states": {"bin_width_cm-1": 40, "percent_of_modes": [3, 7, 11, 14, 15, 13, 9, 9, 2, 0, 0, 0, 0, 0, 2, 4, 4, 3], "percent_imaginary": 1.9}, "mean_frequency_cm-1": null, "zero_point_energy_meV_per_atom": null, "vibrational_entropy_J_per_K_mol_atoms": null, "isochoric_heat_capacity_J_per_K_mol_atoms": null}, "structure": {"cell": {"a": 6.289, "c": 10.316}, "sites": [["K", "4f", 0.3042, 0.3042, 0], ["Na", "4d", 0, 0.5, 0.25], ["Na", "4e", 0, 0, 0.2207], ["Co", "4g", 0.2139, 0.7861, 0], ["O", "2a", 0, 0, 0], ["O", "8j", 0.2158, 0.2158, 0.3358]], "relaxed_in": "r²SCAN+U (U = 2.3 eV on Co)", "starting_structure": "a measured one from the Crystallography Open Database"}, "ground_state": {"method": "r²SCAN+U", "program": "our DFT code", "energy_above_hull_meV_per_atom": 0, "magnetic_order": "antiferromagnetic"}, "notes_on_the_results": {"notes": ["There are imaginary modes at 4 of the 8 wavevectors that were calculated. The lowest calculated mode is 36i cm⁻¹ at X. It has 68% of its kinetic energy on K, 15% on Co and 12% on O, and moves the atoms mostly along c. K moves furthest. So the crystal would distort at 0 K, unless zero-point motion prevents it. Heat can make such a structure stable, which harmonic phonons can't show.", "The sums over the modes don't count as values, since they need every mode to be real. With every imaginary mode, which is 1.9% of all, taken as a real one of the same size, the sums over the zone give a mean frequency of 237 cm⁻¹, a zero-point energy of 44.1 meV per atom, and at 298 K an entropy of 30.1 and a heat capacity of 21.7 J/(K·mol of atoms). The lowest gap in the spectrum runs from 322 to 336 cm⁻¹.", "The forces are those of its calculated antiferromagnetic order at 0 K.", "The remaining notes are on the crystal's structure and ground state.", "The lowest calculated mixture of competing phases rests on the fitted energy of Co, with which that metal's compounds are usually off by 0.1 eV for each of its atoms, and seldom by over 0.3. Alloys and other metal-rich compounds of Co are left out in r²SCAN+U, and one of them might lower the mixture."]}, "run_times": {"this_property": ["Our DFT code, r²SCAN+U single point, 105 runs (spin-polarised): from 37 s (26 atoms, 64 k-points) to 3.0 min (52 atoms, 32 k-points) on 16 vCPUs (AMD EPYC), summing to 3.0 h.", "Our DFT code, PBEsol+U single point, 2 runs (26 atoms, 36 k-points, spin-polarised): 40 to 42 s each on 4 vCPUs (AMD EPYC).", "Our DFT code, PBEsol+U single point (26 atoms, 100 k-points, spin-polarised): 25 s on 16 vCPUs (AMD EPYC).", "Our DFT code, PBEsol+U search for the lowest filling of the orbitals (26 atoms, 8 k-points, spin-polarised, light settings): 51 s on 4 vCPUs (AMD EPYC).", "Our DFT code, PBEsol+U relaxation (26 atoms, 36 k-points, spin-polarised, 6 steps): 27 s on 16 vCPUs (AMD EPYC).", "Our DFT code, PBEsol+U single point with band energies, 2 runs (26 atoms, 100 k-points, spin-polarised): 27 s (bands at 10 k-points) and 40 s (bands at 39 k-points) on 16 vCPUs (AMD EPYC).", "Our DFT code, PBEsol+U DFPT permittivity and Born charges with their ground state (26 atoms, 36 k-points, further k-points of its own for the field's response, spin-polarised): 81 s on 16 vCPUs (AMD EPYC).", "phonopy, phonon spectrum and thermal properties from given force constants (26 atoms): 5 s on 4 vCPUs (AMD EPYC).", "phonopy, phonon density of states from given force constants (26 atoms): 3 s on 4 vCPUs (AMD EPYC).", "phonopy, phonon dispersion from given force constants (26 atoms): 2 s on 4 vCPUs (AMD EPYC).", "Together these used 50 vCPU-hours."]}}